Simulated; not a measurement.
{"formula": "Mo4O11", "space_group": "Pmc2_1", "property": "a calculation that gave no result", "of": {"calculation": "a swap", "settings": {"elements": "electronegative"}}, "method": {"name": "a swap, for the crystal as relaxed in r²SCAN+U (U = 2.7 eV on Mo)", "program": "dft"}, "notes": ["The remaining notes are on the crystal's structure and ground state.", "r²SCAN+U can choose the wrong magnetic order, or give one to a crystal that really has none.", "With a U, an order of the d orbitals can distort a crystal far more than it really does."], "caution": "The crystal's structure or ground state is in some doubt; see the notes after the results.", "structure": {"cell": {"a": 5.52, "b": 13.681, "c": 24.67}, "sites": [["Mo", "2a", 0, 0.0268, 0], ["Mo", "2a", 0, 0.0595, 0.3522], ["Mo", "2a", 0, 0.1136, 0.7333], ["Mo", "2a", 0, 0.2086, 0.1155], ["Mo", "2a", 0, 0.2921, 0.6149], ["Mo", "2a", 0, 0.3887, 0.2319], ["Mo", "2a", 0, 0.4426, 0.8506], ["Mo", "2a", 0, 0.4719, 0.4982], ["Mo", "2b", 0.5, 0.0468, 0.1705], ["Mo", "2b", 0.5, 0.1368, 0.5555], ["Mo", "2b", 0.5, 0.1922, 0.9424], ["Mo", "2b", 0.5, 0.2219, 0.2919], ["Mo", "2b", 0.5, 0.2749, 0.7941], ["Mo", "2b", 0.5, 0.3113, 0.439], ["Mo", "2b", 0.5, 0.3685, 0.0602], ["Mo", "2b", 0.5, 0.4473, 0.6749], ["O", "2a", 0, 0.0337, 0.4228], ["O", "2a", 0, 0.0472, 0.8119], ["O", "2a", 0, 0.1164, 0.0512], ["O", "2a", 0, 0.2012, 0.6799], ["O", "2a", 0, 0.3023, 0.1786], ["O", "2a", 0, 0.3824, 0.5501], ["O", "2a", 0, 0.449, 0.3113], ["O", "2a", 0, 0.4643, 0.9214], ["O", "2b", 0.5, 0.0466, 0.6201], ["O", "2b", 0.5, 0.129, 0.2423], ["O", "2b", 0.5, 0.2071, 0.4808], ["O", "2b", 0.5, 0.22, 0.8721], ["O", "2b", 0.5, 0.2844, 0.3688], ["O", "2b", 0.5, 0.2985, 0.983], ["O", "2b", 0.5, 0.3589, 0.7401], ["O", "2b", 0.5, 0.4572, 0.1129], ["O", "4c", 0.2413, 0.3802, 0.4541], ["O", "4c", 0.2444, 0.372, 0.6455], ["O", "4c", 0.2443, 0.4646, 0.2117], ["O", "4c", 0.2446, 0.0468, 0.521], ["O", "4c", 0.2446, 0.1216, 0.9573], ["O", "4c", 0.2446, 0.215, 0.5833], ["O", "4c", 0.2462, 0.0394, 0.7142], ["O", "4c", 0.2479, 0.4565, 0.0184], ["O", "4c", 0.2502, 0.2024, 0.7758], ["O", "4c", 0.2542, 0.2942, 0.2716], ["O", "4c", 0.2564, 0.1203, 0.1483], ["O", "4c", 0.2566, 0.1292, 0.3369], ["O", "4c", 0.2567, 0.2938, 0.0813], ["O", "4c", 0.2574, 0.374, 0.8344]], "relaxed_in": "r²SCAN+U (U = 2.7 eV on Mo)", "starting_structure": "a measured one from the Crystallography Open Database"}, "ground_state": {"method": "r²SCAN+U", "program": "dft", "energy_above_hull_meV_per_atom": 9, "magnetic_order": "ferrimagnetic"}, "notes_on_the_results": {"notes": ["It was stopped before it finished.", "The remaining notes are on the crystal's structure and ground state.", "The crystal's relaxation began in space group Pnma with 60 atoms in the primitive cell, and didn't keep that symmetry.", "Another structure of this formula, one from the Materials Project in space group Pc, lies 5 meV per atom below the crystal.", "The crystal comes out as a metal with its U, which suits insulators: a U favours moments, and an order of charges or orbitals that would open a gap can be missed."]}, "run_times": {"this_calculation": ["Choice of a supercell: 2 s on 16 vCPUs (Intel Xeon).", "The learned potential PET-OMat, relaxations of a supercell with an antisite pair (240 atoms, 497 defect positions): 2.6 h on 16 vCPUs (AMD EPYC).", "r²SCAN+U relaxation in a fixed cell, with its SCF unconverged, 12 runs (240 atoms, 6 k-points, spin-polarised): from 75 min to 3.7 h (5 steps) on 32 vCPUs, summing to 27 h.", "r²SCAN+U relaxation in a fixed cell, 46 runs (240 atoms, 6 k-points, spin-polarised): from 27 min (26 steps) to 2.8 h (45 steps) on 32 vCPUs, summing to 71 h.", "r²SCAN+U relaxation in a fixed cell, unconverged, 25 runs (240 atoms, 6 k-points, spin-polarised): from 54 min (62 steps) to 3.5 h (61 steps) on 32 vCPUs, summing to 51 h.", "r²SCAN+U relaxation in a fixed cell, out of memory, 8 runs (240 atoms, 6 k-points, spin-polarised): 58 to 73 s each on 32 vCPUs (AMD EPYC), summing to 8.8 min.", "r²SCAN+U single point (240 atoms, 6 k-points, spin-polarised): 14 min on 16 vCPUs (AMD EPYC).", "Together these used 4807 vCPU-hours."]}}